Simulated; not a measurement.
{"formula": "CaTi2O4", "space_group": "Pmmn", "property": "magnetic ordering temperature, exchange couplings and magnons", "method": {"name": "r²SCAN linear response, with a classical Monte Carlo", "program": "The DFT code and UppASD 6.0.2"}, "notes": ["The spins are turned slightly, with all the electrons free to relax, and the energy is mapped on E = −Σ J e·e over pairs of unit vectors, so a positive J favours parallel spins.", "The response leaves out the U with which the crystal was relaxed.", "The Curie–Weiss temperature is much rougher than an ordering temperature, and can have the wrong sign where couplings compete.", "A coupling's neighbours are the number of such pairs that an atom of its first site has, on average.", "With the same couplings, quantum spins S would have mean-field and Curie–Weiss temperatures (S + 1)/S times as large as these classical ones.", "An element's sites are numbered as they come in the structure.", "The remaining notes are on the crystal's structure and ground state.", "r²SCAN+U can choose the wrong magnetic order, or give one to a crystal that really has none.", "A U can give moments to a compound with one d electron that really has none, as it does the metal SrVO₃, and VO₂, whose ions really pair."], "caution": "Some of these results are doubtful; see the notes after them.", "values": {"neel_temperature_K": 170, "mean_field_temperature_K": 278, "curie_weiss_temperature_K": 31, "model_keeps_the_order": true, "magnon_bandwidth_meV": 258, "fastest_magnon_speed_km_per_s": 37, "slowest_magnon_speed_km_per_s": 21, "mean_spins_with_what_they_induce_μB": {"Ti1": 0.83, "Ti2": 0.87}, "chief_couplings": [{"pair": "Ti1–Ti2", "distance_Å": 2.94, "neighbours": 2, "spins": "parallel", "J_meV": 19.2}, {"pair": "Ti1–Ti2", "distance_Å": 3.11, "neighbours": 2, "spins": "opposed", "J_meV": -10.5}, {"pair": "Ti1–Ti2", "distance_Å": 5.28, "neighbours": 2, "spins": "opposed", "J_meV": 0.7}, {"pair": "Ti1–Ti1", "distance_Å": 3.02, "neighbours": 2, "spins": "parallel", "J_meV": 2.8}, {"pair": "Ti1–Ti1", "distance_Å": 6.04, "neighbours": 4, "spins": "opposed", "J_meV": 1.0}, {"pair": "Ti1–Ti1", "distance_Å": 6.04, "neighbours": 2, "spins": "parallel", "J_meV": -0.8}, {"pair": "Ti2–Ti2", "distance_Å": 3.05, "neighbours": 2, "spins": "opposed", "J_meV": -9.3}, {"pair": "Ti2–Ti2", "distance_Å": 5.88, "neighbours": 1, "spins": "opposed", "J_meV": -1.1}, {"pair": "Ti2–Ti2", "distance_Å": 5.88, "neighbours": 2, "spins": "parallel", "J_meV": -0.6}, {"pair": "Ti2–Ti2", "distance_Å": 9.07, "neighbours": 2, "spins": "opposed", "J_meV": -1.4}]}, "structure": {"origin_choice": 2, "cell": {"a": 6.039, "b": 11.077, "c": 5.236}, "sites": [["Ca", "2a", 0.25, 0.25, 0.1575], ["Ca", "2b", 0.25, 0.75, 0.4801], ["Ti", "4c", 0, 0, 0], ["Ti", "4e", 0.25, 0.0154, 0.5191], ["O", "4e", 0.25, 0.1033, 0.8403], ["O", "4e", 0.25, 0.5848, 0.181], ["O", "8g", 0.0043, 0.6053, 0.6677]], "relaxed_in": "r²SCAN+U (U = 1.4 eV on Ti)", "starting_structure": "a calculated one from the Alexandria database"}, "ground_state": {"method": "r²SCAN+U", "program": "dft", "energy_above_hull_meV_per_atom": 55, "magnetic_order": "antiferromagnetic"}, "notes_on_the_results": {"notes": ["In this calculation it is an insulator, with a gap of 0.21 eV. That is judged on a k-mesh, between whose points so narrow a gap may close.", "All of one atom's couplings add up to: Ti1 +64.0, Ti2 +78.9 meV. In such a sum each counts as positive where it favours this order. The model fades them out between 7 and 14 Å, and each sum is of the faded ones, though the chief couplings are given whole. In the model, parallel spins lie 31 meV per spin above this order, with the structure held.", "In the model this order is stable against every small turn, so no spiral, canting or other order lies lower.", "The magnons are from linear spin-wave theory without anisotropy. The highest magnons lie above this calculation's gap of about 0.21 eV, though the theory assumes that they lie far below the electrons' own excitations. So their bandwidth may be far too high.", "The response is on a k-mesh of 54 points, with a smearing of 0.05 eV. The DFT code warned that this smearing is too wide for a gap on that mesh, so the couplings may be far from those at 0 K.", "The remaining notes are on the crystal's structure and ground state.", "The crystal lies 55 meV per atom above another structure of this formula, a measured one (COD 1008153) in space group Cmcm."]}, "run_times": {"this_property": ["r²SCAN single point (56 atoms, 24 k-points, spin-polarised, light settings): 46 s on 16 vCPUs (AMD EPYC).", "r²SCAN single point with exchange couplings (56 atoms, 54 k-points, spin-polarised): 15 min on 16 vCPUs (Intel Xeon).", "UppASD, classical Heisenberg Monte Carlo temperature scan with the model's ground state and spin waves (16 spins and 2,136 couplings per cell, supercells of some thousands of spins): 3.0 min on 2 vCPUs (AMD EPYC).", "Together these used 4.3 vCPU-hours."]}}